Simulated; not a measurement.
{"formula": "La5B2O2N4", "space_group": "C2/m", "property": "optical response and colour of a metal", "method": {"name": "r²SCAN", "program": "dft", "known_error": "In our tests on 21 metals, its reflectance near 633 nm missed the measured one by 4 percentage points in the median, but by 19 to 28 in copper, TiN and AuAl₂, and in an earlier test by 38 in VN."}, "notes": ["The spectrum is that of independent particles, without local fields or spin–orbit coupling. The free electrons' damping isn't calculated, but taken as 0.1 eV. The transitions between bands are smeared by 0.1 eV, and their lifetimes, which would smooth peaks and dips, are left out.", "A reflectance is a flat surface's at normal incidence, and the colour is that of its mirror reflection in daylight. They and ε are means over polarisations. The film is free-standing and has that mean ε, and the sunlight is AM1.5G. The sphere is far smaller than the wavelength, and a value for a range is a mean over photon energy. The dip is the lowest clear local minimum from 390 to 750 nm, and its place is only rough.", "r²SCAN misplaces the f levels of La, so the transitions from or to them are unreliable.", "The lowest plasmon is taken as the first energy at which ε₁ rises through zero with an ε₂ under 2, or under 5 if that zero is sharp. The strongest peak of energy loss can lie far higher."], "structure": {"cell": {"a": 12.494, "b": 3.652, "c": 9.045, "beta": 106.52}, "sites": [["La", "2a", 0, 0, 0], ["La", "4i", 0.3135, 0, 0.1894], ["La", "4i", 0.3768, 0, 0.6206], ["B", "4i", 0.0542, 0, 0.5897], ["O", "4i", 0.346, 0, 0.9222], ["N", "4i", 0.0274, 0, 0.7412], ["N", "4i", 0.1741, 0, 0.5926]], "relaxed_in": "r²SCAN", "starting_structure": "a calculated one, made by putting other elements into a structure from the Materials Project or the Crystallography Open Database and relaxing it with the learned potential PET-OMat"}, "values": {"unscreened_plasma_energy_of_free_electrons_eV": 2.75, "least_unscreened_plasma_energy_over_polarisations_eV": 1.85, "polarisation_of_plasmon_and_onset": "in the direction in which the crystal conducts best", "lowest_plasmon_eV": 1.98, "interband_onset_eV": null, "width_of_clear_window_above_plasmon_eV": 0.0, "reflectance_percent": {"450 nm": 17, "550 nm": 12, "633 nm": 20, "650 nm": 23}, "permittivity_at_633_nm": {"ε1": 1.3, "ε2": 2.6}, "dip_in_reflectance": {"wavelength_nm": 560, "reflectance_percent": 11}, "interband_ε2": {"0.5 eV": 30, "0.75 eV": 18, "1 eV": 13, "1.25 eV": 8.3, "1.5 eV": 4.4, "2 eV": 2.4, "3 eV": 3.0, "5 eV": 4.4}, "colour_CIELAB": {"L*": 43, "a*": 11, "b*": -8, "C*": 13}, "sunlight_absorbed_by_an_opaque_piece_percent": 61, "daylight_through_a_10_nm_film_percent": 78, "width_of_hyperbolic_range_eV": 0.0, "absorption_of_a_small_sphere_in_water_um2_per_um3": {"400 to 700 nm": 14, "700 to 1350 nm": 21}, "mean_interband_ε2_from_800_to_2500_nm": 14}, "ground_state": {"method": "r²SCAN", "program": "dft", "energy_above_hull_meV_per_atom": 0, "magnetic_order": "none"}, "notes_on_the_results": {"notes": ["The free electrons' plasma energy is 2.75 eV (3.7 along b, 2.4 perpendicular to the bc plane and 1.8 along c). The plasmon is given for light polarised in the direction in which the crystal conducts best. With the transitions between bands, the lowest plasmon lies at 1.98 eV, where that polarisation's ε₁ rises through zero and ε₂, with the free electrons' part, is 1.7.", "For light polarised in the direction in which the crystal conducts best, the ε₂ of the transitions between bands is already over 1 at 0.3 eV, the lowest energy that is looked at, so no onset is given. It is over 1 at the plasmon, so no clear window, in which it would stay under 1, opens there.", "At 633 nm, by axis, ε is −0.17 + 1.7i along b, 0.22 + 2.0i at 50° from a and 3.9 + 4.1i at 33° from c. Depending on the polarisation, the reflectance runs from 17 to 21%, a contrast of 4 points.", "Between 0.5 and 5 eV, a small sphere of it in water absorbs with its most prominent peak at 1.61 eV, where its cross-section for each volume is 44 μm² per μm³ and ε is −2.9 + 2.9i for the polarisation that absorbs most. The sphere's plasmon needs ε₁ near −3.5 and a small ε₂.", "From 0.44 eV to 1.38 eV, ε₁ is negative for one polarisation and positive for another, and that is the widest of several such stretches. But to count as hyperbolic it has to be larger in size than ε₂ in both, and no such range is 0.05 eV wide. Within that stretch it comes nearest at 0.84 eV, where ε is −23 + 12i along b and 8.0 + 11i at 10° from c."]}, "run_times": {"this_property": ["r²SCAN single point with independent-particle optics (13 atoms, 400 k-points, 121 empty bands, k·p interpolation between the k-points): 68 min on 4 vCPUs (Intel Xeon 6975P-C)."]}}